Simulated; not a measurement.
{"formula": "Ag3ThBr2Cl6", "space_group": "C2/m", "property": "orbital make-up of the electronic states", "method": {"name": "r²SCAN+rVV10, with Löwdin's projections of the states", "program": "our DFT code", "known_error": "In our tests on 61 crystals, our DFT code and VASP agreed within 0.05 eV on a centre and 1 point on a share nine times in ten, but another choice of orbitals often changes a share by 10 to 60% of itself, and typically moves a centre by 0.1 eV, or by 0.3 for an early metal's d and 0.7 for a metal's p."}, "notes": ["Our DFT code projects the states on free atoms' orbitals, made orthogonal by Löwdin's method, and our own script averages over energy, so counts and shares are approximate.", "A shell's centre is the mean energy of the middle 80% of its filled states, over all its element's atoms, and its marks are the means around their 10% and 90% points. Its count includes its share of the bonds, so a formally empty shell has one too.", "Energies are from the Fermi level, and states are counted down to −12 eV, or −17 for Th 6d, Br 4p and Cl 3p. A shell may have gaps between its marks, so its centre is a mean and needn't be a level. Weight in a distant band can pull a mark far out, and the centre too.", "Densities of states are of both spins, and are converged to about 5%, except beside narrow peaks and in dips. Those at the Fermi level are averaged over about 0.1 eV, so beside a steep edge they take in its tail.", "The rest of the states lies in shells that aren't named, such as most elements' outer s, or in no orbital, as between the atoms. Most metals' empty p shells aren't projected on, so their neighbours' counts and shares take in part of that weight.", "The d shell of Th is wide enough to take in part of the neighbours' states, so its weight in the filled states and at the Fermi level can be too high.", "The f shell of Th is empty in the free atom, so its count is mixed in from other states, and its weight in the filled states and at the Fermi level depends much on the projection.", "These states are calculated without spin–orbit coupling, which would split Br 4p, Th 5f and Th 6d."], "caution": "The crystal's structure or ground state is in some doubt; see the notes after the results.", "values": {"filled_shells": {"Ag 4d": {"electrons_per_atom": 9.8, "centre_eV": -2.64, "lower_mark_eV": -4.1, "upper_mark_eV": -0.9}, "Th 6d": {"electrons_per_atom": 2.0, "centre_eV": null, "lower_mark_eV": null, "upper_mark_eV": -2.3}, "Th 5f": {"electrons_per_atom": 0.6, "centre_eV": -2.38, "lower_mark_eV": -3.7, "upper_mark_eV": -1.0}, "Br 4p": {"electrons_per_atom": 5.4, "centre_eV": -2.12, "lower_mark_eV": -4.4, "upper_mark_eV": -0.4}, "Cl 3p": {"electrons_per_atom": 5.4, "centre_eV": -2.93, "lower_mark_eV": -4.2, "upper_mark_eV": -1.2}}, "states_at_the_fermi_level_per_eV_per_atom": 0.55, "mean_states_per_eV_per_atom_in_ranges_from_the_fermi_level": {"−1.5 to 0 eV": 0.82, "−0.3 to 0 eV": 0.6, "0 to 0.3 eV": 0.28, "0 to 1.5 eV": 0.056}, "shares_at_the_fermi_level_percent": {"Br 4p": 38, "Ag 4d": 37, "Cl 3p": 19, "Th 6d": 1, "Th 5f": 1, "the rest": 4}, "states_at_the_fermi_level_per_eV_per_atom_of_its_element": {"Ag 4d": 0.8, "Th 6d": 0.068, "Th 5f": 0.045, "Br 4p": 1.26, "Cl 3p": 0.21}}, "structure": {"cell": {"a": 13.405, "b": 7.758, "c": 6.116, "beta": 93.64}, "sites": [["Ag", "2a", 0, 0, 0], ["Ag", "4f", 0.25, 0.25, 0.5], ["Th", "2d", 0, 0.5, 0.5], ["Br", "4i", 0.1685, 0, 0.2477], ["Cl", "4i", 0.3465, 0, 0.7618], ["Cl", "8j", 0.0873, 0.2484, 0.752]], "relaxed_in": "r²SCAN+rVV10", "starting_structure": "a calculated one from the Alexandria database"}, "ground_state": {"method": "r²SCAN+rVV10", "program": "our DFT code", "energy_above_hull_meV_per_atom": 66, "magnetic_order": "none", "kind_of_order_is_decided_in_this_method": false}, "notes_on_the_results": {"notes": ["Part of Th 6d lies far down, among the s bands, which pull its lower mark down to −15.1 eV, and can pull its centre too, which comes out at −5.43 eV, so neither is given as a value.", "Within 1.5 eV of the Fermi level the density of states, per eV and atom and averaged over about 0.1 eV, is highest (1.39) at −1.15 eV. Within 1.5 eV of the Fermi level it is lowest (0.000) at the upper end of that range.", "The remaining notes are on the crystal's structure and ground state.", "The magnetic order is undecided, since the lowest states are too close to rank with confidence.", "The ground state's Fermi level lies about 0.3 eV below a gap of about 2.8 eV, with 1 hole between them for every 12 atoms.", "By the formula's charges, there are holes on its Ag or its anions, which r²SCAN+rVV10 may spread too far. So the real crystal may have moments or a gap, as most other salts with such holes do in our calculations."]}, "run_times": {"this_property": ["Our DFT code, r²SCAN+rVV10 single point with density of states (12 atoms, 6×6×6 k-mesh, 1,100-point k-mesh for the density of states): 96 s on 16 vCPUs (Intel Xeon)."]}}